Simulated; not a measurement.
{"material": "amorphous Si₇₂H₂₈ at 2.260 g/cm³", "nominal_atomic_percent": {"H": 28.0, "Si": 72.0}, "how_its_cells_were_made": "Learned potentials (NEPs) cooled 6 melts of about 122 atoms (starting temperature 1700 to 2100 K) at 16 to 270 K/ps, at the stated density. Of several coolings of each, the amorphous one of lowest energy was annealed by the learned potential PET-MAD. The amorphous ones were 5 from NEP89 and 1 from the NEP fitted to PBEsol. VASP, in r²SCAN+rVV10 without spin, then relaxed each glass's atoms at 0 K. Springs hindered gas molecules from forming while it was hot. The density is an input. So fast a quench leaves far more dangling bonds than a real film has, and the composition may really crystallise or unmix.", "cells": 6, "density": {"method": "It's an input.", "g_per_cm3": 2.26}, "pressure": {"method": "The static pressure at that density, in r²SCAN+rVV10 by our DFT code.", "known_error": "It was within 1.5 GPa of VASP's in 19 films. It depends on the quench, and isn't a prediction of a deposited film's stress.", "gpa": 5.7}, "thermal_conductivity": {"method": "Calculated by the harmonic theory of Allen and Feldman, in r²SCAN+rVV10 without spin, by our plane-wave PAW DFT code. That relaxed each cell's atoms again at its volume, to 0.003 eV/Å, and found its force constants by perturbation theory, at 500 eV and the k-point (¼, ¼, ¼). They were interpolated to 4×4×4 wavevectors. The long-ranged forces of the Born charges are left out in every cell, where the filled and empty levels at that k-point, which may be a defect's, lie within 0.5 eV, and the levels there are smeared by 0.05 eV. A mode's diffusivity sums its couplings to the others by the heat flux, and we gave that sum's delta function a Gaussian's standard deviation of 1.2 meV, which is four spacings of the lower half of the modes. The modes have Bose–Einstein statistics, and the structure is frozen at every temperature. Anharmonicity, the long free paths of sound waves, any electrons' heat and a film's interfaces are left out.", "known_error": "It failed its check, and can read far too low. For 17 films of silicon nitride, silicon and carbon at room temperature, it gave a median 0.7 of the measured value, and 0.4 to 1.0 for eight in ten. It told them apart no better than one constant does. Hydrogenated silicon came out at a third of the measured value, and a bulk diamond-like carbon at under a tenth. Three carbon films read 0.8 to 1.5 at room temperature, and 0.4 to 0.9 at 100 K.", "numerical_tests": "In tests on ten networks' cells, more k-points moved the value at 300 K by 1% or less, and the Born charges' forces by up to 3%. Twice the atoms raised silicon's by 11%. VASP's force constants, with our own sum, agreed within about 1% in one cell.", "cautions": ["Some of these results are doubtful; see the notes after them."], "at_300_k_w_per_m_k": 0.61, "its_standard_error_over_the_cells": 0.009, "by_cell_at_300_k_w_per_m_k": {"1": 0.603, "2": 0.631, "3": 0.629, "4": 0.587, "5": 0.583, "6": 0.625}, "thermal_diffusivity_at_300_k_mm2_per_s": 0.33, "by_temperature_w_per_m_k": {"100 K": 0.368, "150 K": 0.475, "200 K": 0.54, "250 K": 0.582, "300 K": 0.61, "400 K": 0.641, "500 K": 0.658, "600 K": 0.667}, "notes_on_the_results": {"cautions": ["In cells 4 and 6, halving or doubling the Gaussian changes the value at 100 K by 11 to 12%."]}}, "minimum_thermal_conductivity": {"method": "Cahill and Pohl's formula, for comparison, with the speeds of sound from Voigt's averages of VASP's r²SCAN+rVV10 elastic constants. For those a learned potential proposed how the ions follow a strain.", "known_error": "For 17 films, the value at 300 K was a median 0.75 of the measured one, and 0.55 to 1.5 for eight in ten. It told them apart no better than one constant does.", "longitudinal_and_transverse_speeds_km_per_s": [7.33, 4.09], "at_300_k_w_per_m_k": 1.2, "at_high_temperature_w_per_m_k": 1.4}, "thermodynamics": {"method": "Our harmonic sums over the same r²SCAN+rVV10 modes of our DFT code, at constant volume.", "known_error": "They weren't checked against measurements. They leave out anharmonicity, expansion, the glass transition and the configurational entropy.", "heat_capacity_j_per_g_k": {"100 K": 0.311, "150 K": 0.483, "200 K": 0.626, "250 K": 0.736, "300 K": 0.817, "400 K": 0.922, "500 K": 0.986, "600 K": 1.03}, "vibrational_entropy_at_300_k_j_per_k_and_mole_of_atoms": 16.5, "zero_point_energy_mev_per_atom": 102.0}, "vibrations": {"method": "Our sums over the same harmonic r²SCAN+rVV10 modes and Allen–Feldman diffusivities of our DFT code, with the cells pooled. A participation ratio is 1 where all atoms share a mode's energy equally.", "known_error": "They weren't checked against measurements. In four cells of various glasses, VASP's wavenumbers agreed within about 5 cm⁻¹ (root mean square). So small a cell describes the lowest band poorly, and overstates a localised mode's participation ratio.", "columns": ["per cent of the modes", "their mean diffusivity in mm²/s", "per cent of the conductivity at 300 K", "their mean participation ratio at Γ"], "by_wavenumber_per_cm": {"0 to 100": [4.9, 0.985, 21.6, 0.38], "100 to 200": [21.3, 0.472, 43.5, 0.42], "200 to 300": [7.8, 0.371, 11.6, 0.3], "300 to 400": [10.6, 0.287, 11.0, 0.35], "400 to 500": [17.9, 0.149, 8.3, 0.32], "500 to 600": [15.2, 0.074, 3.0, 0.21], "600 to 700": [7.0, 0.055, 0.8, 0.08], "700 to 800": [3.5, 0.026, 0.2, 0.04], "800 to 900": [1.6, 0.005, 0.0, 0.03], "900 to 1000": [0.7, 0.004, 0.0, 0.03], "1900 to 2000": [0.3, 0.001, 0.0, 0.01], "2000 to 2100": [1.3, 0.001, 0.0, 0.01], "2100 to 2200": [5.3, 0.002, 0.0, 0.01], "2200 to 2300": [2.1, 0.003, 0.0, 0.01], "2300 to 2400": [0.1, 0.0, 0.0, 0.01]}}, "run_times": ["r²SCAN+rVV10 relaxation, perturbation theory and Allen–Feldman sums in our DFT code, 6 runs (121 to 122 atoms): 1,232 to 1,738 s each on 16 vCPUs (AMD EPYC)."]}